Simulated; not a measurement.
{"material": "amorphous Ga₀.₈Al₀.₂O₁.₅ on GaAs", "family": "amorphous insulators on silicon, germanium and other cubic channels", "design": {"channel": "GaAs", "host": "Ga", "guest": "Al", "share": 0.2, "nitrogen": 0}, "what": "one periodic stack of amorphous Ga₀.₈Al₀.₂O₁.₅ and GaAs(001), with two interfaces", "formula": "Al12Ga96As40O102", "method": "A stack is periodic, with two abrupt interfaces on GaAs(001), and has no native oxide, interlayer, hydrogen or fixed charge. Both of the channel's faces end in Ga. The insulator has just enough extra anions to take the electrons of the faces' cut bonds. The insulator was melted and quenched between the faces by the learned potential PET-MAD, with every mass set to 25 u, under restraints that keep the channel whole, its back bonds free of anions, the anions apart and the film unpolarised. Then r²SCAN relaxed it for up to about eight steps at one k-point, with the channel's inner planes held, and lined up the two sides by the potentials at their atoms. The insulator's edges are medians over 6 cells of the glass alone, which PET-MAD quenched and r²SCAN relaxed. They are from PBE0 with 1/ε∞ of exact exchange, in one snapshot of PET-MAD's zero-point and 300 K vibrations. The channel's edges are HSE06's at r²SCAN's lattice, with the valence edge raised as spin–orbit coupling raises r²SCAN's. The code is our DFT code, but for the channel's lattice and spin–orbit shift and the glass's ε∞, which are VASP's.", "check_against_measurements": {"summary": "This method failed its check, against internal photoemission from one group on 12 channels and photoemission from seven groups on silicon. Between channels, a change in the insulator's conduction edge over the channel's valence edge was 0.68 eV off (root mean square), where 0.5 was allowed and predicting no change gives 0.70. A change of insulator was 0.69 eV off for electrons, against 0.64, and 0.87 for holes, against 0.92. Without silica, both were about twice as far off as predicting no change. Against internal photoemission, the conduction edges of insulators other than silica lay 0.5 eV too low on silicon, on average, and 0.5 eV too high on germanium. Barriers for holes were 0.7 eV too high on average, and Al₂O₃'s and HfO₂'s on silicon 0.9 to 2.3 eV too high. Nine of the alloy channels weren't compared, SiGe among them. The channel's gap, which the barrier for electrons subtracts, is unchecked, as are the density, the permittivity and the bonds.", "properties": {}}, "caveats": ["The potential feels no long-range field, and it sets where the ions near the interface end up, and so the interface's dipole. Melting eight pairs again in r²SCAN moved their mean barriers by up to 0.7 eV, and the standard errors leave that out.", "A stack has a gap if r²SCAN gives it over 0.3 eV at its one k-point. The others are averaged in, and the mean is unsound if they are the majority.", "By our own rule, a cell is partly crystallised if its cations' strongest Bragg peak is over half a perfect crystal's. Glassy ones have 0.15 to 0.4 of it, and some lie between.", "The hybrid's gaps of these glasses can miss those of real films by about 2 eV either way. Silica's is 9.9 eV against a measured 8.9 (Afanas'ev and Stesmans, 2000)."], "this_stack": {"electron_barrier_ev": 0.256, "hole_barrier_ev": 3.523, "r2scan_gap_at_one_k_point_ev": 1.359}, "mean_of_all_stacks": {"electron_barrier_ev": 0.15, "hole_barrier_ev": 3.63, "percent_with_a_gap": 100.0}, "partly_crystallised": false, "strongest_bragg_peak_of_the_cations": 0.237, "mean_atom_of_the_channel_faces": {"bonds_to_insulator_anions": 2.0, "bonds_to_insulator_cations": 0.25, "bonds_along_the_face": 0.0, "share_with_under_four_bonds": 0.062}, "largest_force_left_ev_angstrom": 0.08, "quench_ps": 14.4, "structure_from_learned_potential": {"lattice_angstrom": [[11.336, 0.0, 0.0], [0.0, 11.336, 0.0], [0.0, 0.0, 32.638]], "sites_fractional": [["Ga", 0.9631, 0.9661, 0.4462], ["Ga", 0.278, 0.2751, 0.4348], ["Ga", 0.0041, 0.5228, 0.4287], ["Ga", 0.267, 0.7528, 0.4356], ["Ga", 0.4851, 0.9914, 0.4299], ["Ga", 0.8052, 0.2577, 0.4472], ["Ga", 0.4896, 0.4611, 0.4245], ["Ga", 0.7443, 0.7514, 0.4241], ["As", 0.1286, 0.3777, 0.3929], ["As", 0.3714, 0.1298, 0.3895], ["As", 0.1266, 0.8806, 0.3975], ["As", 0.3847, 0.6225, 0.3914], ["As", 0.6513, 0.3593, 0.3953], ["As", 0.88, 0.1161, 0.3971], ["As", 0.6156, 0.8754, 0.3864], ["As", 0.8715, 0.6254, 0.3837], ["Ga", 0.0046, 0.2462, 0.3505], ["Ga", 0.2442, 0.0018, 0.3492], ["Ga", 0.0072, 0.7572, 0.3486], ["Ga", 0.2498, 0.5001, 0.348], ["Ga", 0.5053, 0.2493, 0.3486], ["Ga", 0.7506, 0.0017, 0.3484], ["Ga", 0.5002, 0.7459, 0.3452], ["Ga", 0.7476, 0.4949, 0.3462], ["As", 0.125, 0.125, 0.3039], ["As", 0.375, 0.375, 0.3039], ["As", 0.125, 0.625, 0.3039], ["As", 0.375, 0.875, 0.3039], ["As", 0.625, 0.125, 0.3039], ["As", 0.875, 0.375, 0.3039], ["As", 0.625, 0.625, 0.3039], ["As", 0.875, 0.875, 0.3039], ["Ga", 0.0, 0.0, 0.2605], ["Ga", 0.25, 0.25, 0.2605], ["Ga", 0.0, 0.5, 0.2605], ["Ga", 0.25, 0.75, 0.2605], ["Ga", 0.5, 0.0, 0.2605], ["Ga", 0.75, 0.25, 0.2605], ["Ga", 0.5, 0.5, 0.2605], ["Ga", 0.75, 0.75, 0.2605], ["As", 0.125, 0.375, 0.2171], ["As", 0.375, 0.125, 0.2171], ["As", 0.125, 0.875, 0.2171], ["As", 0.375, 0.625, 0.2171], ["As", 0.625, 0.375, 0.2171], ["As", 0.875, 0.125, 0.2171], ["As", 0.625, 0.875, 0.2171], ["As", 0.875, 0.625, 0.2171], ["Ga", 0.0, 0.25, 0.1737], ["Ga", 0.25, 0.0, 0.1737], ["Ga", 0.0, 0.75, 0.1737], ["Ga", 0.25, 0.5, 0.1737], ["Ga", 0.5, 0.25, 0.1737], ["Ga", 0.75, 0.0, 0.1737], ["Ga", 0.5, 0.75, 0.1737], ["Ga", 0.75, 0.5, 0.1737], ["As", 0.125, 0.125, 0.1303], ["As", 0.375, 0.375, 0.1303], ["As", 0.125, 0.625, 0.1303], ["As", 0.375, 0.875, 0.1303], ["As", 0.625, 0.125, 0.1303], ["As", 0.875, 0.375, 0.1303], ["As", 0.625, 0.625, 0.1303], ["As", 0.875, 0.875, 0.1303], ["Ga", 0.0044, 1.0, 0.0862], ["Ga", 0.2457, 0.2507, 0.0851], ["Ga", 0.0047, 0.4966, 0.0884], ["Ga", 0.2549, 0.752, 0.0837], ["Ga", 0.4973, 0.0029, 0.0853], ["Ga", 0.7506, 0.2488, 0.0867], ["Ga", 0.4994, 0.5064, 0.0859], ["Ga", 0.7441, 0.756, 0.0875], ["As", 0.1264, 0.3853, 0.04], ["As", 0.3663, 0.1212, 0.0414], ["As", 0.1254, 0.8755, 0.0397], ["As", 0.3965, 0.6429, 0.0391], ["As", 0.6287, 0.3808, 0.0438], ["As", 0.8853, 0.134, 0.044], ["As", 0.6285, 0.8845, 0.0409], ["As", 0.8788, 0.6279, 0.0511], ["Ga", 0.9735, 0.2865, 0.9975], ["Ga", 0.2496, 0.9909, 0.9923], ["Ga", 0.98, 0.7566, 0.003], ["Ga", 0.2666, 0.5146, 0.0015], ["Ga", 0.4702, 0.2798, 0.0078], ["Ga", 0.7797, 0.9916, 0.0016], ["Ga", 0.5533, 0.7452, 0.9883], ["Ga", 0.7589, 0.5149, 0.0049], ["O", 0.3035, 0.1975, 0.56], ["O", 0.1304, 0.9766, 0.6639], ["O", 0.3459, 0.2623, 0.7594], ["Ga", 0.3978, 0.2808, 0.5154], ["O", 0.2667, 0.7381, 0.4944], ["Ga", 0.9909, 0.4089, 0.5106], ["O", 0.1743, 0.2358, 0.6782], ["Ga", 0.9986, 0.9246, 0.6922], ["O", 0.3831, 0.0496, 0.7035], ["Al", 0.6648, 0.5992, 0.8181], ["Ga", 0.8997, 0.6984, 0.5876], ["O", 0.7344, 0.3645, 0.7726], ["O", 0.961, 0.6636, 0.9548], ["Al", 0.8693, 0.7056, 0.7172], ["O", 0.9188, 0.3685, 0.4599], ["Ga", 0.2417, 0.0982, 0.6804], ["O", 0.4021, 0.1905, 0.8557], ["O", 0.4529, 0.8393, 0.6338], ["O", 0.0829, 0.0595, 0.573], ["O", 0.4096, 0.362, 0.4586], ["O", 0.1869, 0.9886, 0.5079], ["O", 0.7263, 0.1022, 0.9644], ["O", 0.6395, 0.5149, 0.5492], ["Ga", 0.0151, 0.4425, 0.6084], ["O", 0.0634, 0.4828, 0.6654], ["O", 0.88, 0.3625, 0.6239], ["O", 0.6889, 0.1822, 0.8928], ["O", 0.1972, 0.3815, 0.8292], ["O", 0.1864, 0.8508, 0.5778], ["Ga", 0.2101, 0.6355, 0.8066], ["Ga", 0.6988, 0.0729, 0.7025], ["O", 0.6006, 0.5728, 0.7685], ["O", 0.255, 0.2299, 0.4877], ["Ga", 0.2072, 0.703, 0.5948], ["O", 0.4656, 0.7491, 0.7915], ["Ga", 0.21, 0.5342, 0.9051], ["Ga", 0.4134, 0.8973, 0.9242], ["O", 0.657, 0.9464, 0.5388], ["O", 0.4233, 0.0185, 0.7995], ["O", 0.7352, 0.7143, 0.6858], ["O", 0.3232, 0.5482, 0.7775], ["O", 0.0275, 0.982, 0.7425], ["Ga", 0.3747, 0.8636, 0.8092], ["Ga", 0.0982, 0.6378, 0.6649], ["O", 0.9237, 0.328, 0.7149], ["Ga", 0.5398, 0.856, 0.5778], ["O", 0.975, 0.1998, 0.9491], ["O", 0.9469, 0.0014, 0.5045], ["O", 0.5122, 0.2638, 0.9523], ["O", 0.8116, 0.6207, 0.8132], ["O", 0.6146, 0.9769, 0.8561], ["O", 0.3712, 0.904, 0.8673], ["Ga", 0.8351, 0.1994, 0.9195], ["Ga", 0.0826, 0.0994, 0.9152], ["O", 0.8788, 0.7953, 0.7614], ["Ga", 0.4853, 0.5558, 0.5711], ["Al", 0.4538, 0.6342, 0.7573], ["O", 0.8392, 0.9365, 0.6786], ["Ga", 0.8926, 0.9645, 0.771], ["Al", 0.4139, 0.698, 0.6568], ["Ga", 0.2773, 0.2785, 0.8653], ["O", 0.9156, 0.4663, 0.5573], ["O", 0.7952, 0.0801, 0.7472], ["O", 0.9609, 0.5736, 0.4822], ["Ga", 0.058, 0.9142, 0.5398], ["O", 0.5438, 0.0801, 0.6154], ["O", 0.1216, 0.4152, 0.747], ["O", 0.6928, 0.6543, 0.9787], ["O", 0.754, 0.1975, 0.8221], ["Ga", 0.2606, 0.3849, 0.7762], ["O", 0.3856, 0.8883, 0.4562], ["Ga", 0.0351, 0.3499, 0.8584], ["Al", 0.4558, 0.0464, 0.8573], ["O", 0.0244, 0.2439, 0.5254], ["Ga", 0.9292, 0.5076, 0.9295], ["Ga", 0.1293, 0.6408, 0.495], ["O", 0.687, 0.8487, 0.6102], ["O", 0.7926, 0.8322, 0.899], ["O", 0.1447, 0.4869, 0.5157], ["Ga", 0.4219, 0.0981, 0.5756], ["Ga", 0.789, 0.3586, 0.8341], ["O", 0.6999, 0.4569, 0.6854], ["Ga", 0.7867, 0.9323, 0.5737], ["O", 0.8771, 0.3324, 0.8845], ["O", 0.0538, 0.6087, 0.7889], ["O", 0.8741, 0.4168, 0.9748], ["Al", 0.9861, 0.4728, 0.7675], ["O", 0.2502, 0.6907, 0.6508], ["Ga", 0.8995, 0.1424, 0.5321], ["Ga", 0.7662, 0.4391, 0.5817], ["O", 0.374, 0.3994, 0.9855], ["O", 0.7926, 0.5901, 0.6136], ["O", 0.8859, 0.067, 0.8893], ["Ga", 0.4277, 0.1261, 0.7551], ["Ga", 0.5924, 0.1352, 0.9342], ["O", 0.8399, 0.9661, 0.824], ["Al", 0.7496, 0.0733, 0.8547], ["Ga", 0.8884, 0.7168, 0.4926], ["Al", 0.7143, 0.8575, 0.6633], ["O", 0.6674, 0.4629, 0.8478], ["O", 0.1235, 0.216, 0.8768], ["O", 0.6039, 0.954, 0.683], ["O", 0.6588, 0.3259, 0.5944], ["Al", 0.932, 0.7044, 0.8037], ["O", 0.5415, 0.5019, 0.926], ["O", 0.3161, 0.4034, 0.9016], ["O", 0.9942, 0.7814, 0.8448], ["O", 0.22, 0.8058, 0.807], ["O", 0.7117, 0.6657, 0.4709], ["O", 0.7704, 0.1886, 0.499], ["O", 0.4032, 0.421, 0.546], ["Al", 0.4392, 0.3966, 0.9355], ["O", 0.8046, 0.7208, 0.5414], ["O", 0.5838, 0.1564, 0.739], ["O", 0.6126, 0.6774, 0.862], ["O", 0.7926, 0.5793, 0.9115], ["O", 0.3231, 0.047, 0.628], ["O", 0.5157, 0.1743, 0.5327], ["O", 0.1406, 0.6282, 0.4384], ["O", 0.4741, 0.045, 0.9149], ["Ga", 0.7198, 0.4919, 0.7405], ["O", 0.9986, 0.7459, 0.6886], ["Al", 0.6494, 0.5463, 0.894], ["O", 0.05, 0.6384, 0.6055], ["Ga", 0.3187, 0.8923, 0.5085], ["O", 0.8056, 0.0985, 0.5785], ["Ga", 0.6838, 0.1777, 0.6099], ["O", 0.8618, 0.8592, 0.9806], ["O", 0.1527, 0.3802, 0.5938], ["Ga", 0.6365, 0.8291, 0.8814], ["O", 0.7349, 0.1891, 0.6649], ["O", 0.3411, 0.8718, 0.9714], ["Ga", 0.8163, 0.3331, 0.6737], ["O", 0.3137, 0.6007, 0.575], ["O", 0.4463, 0.6656, 0.7063], ["O", 0.4154, 0.9425, 0.5523], ["O", 0.5269, 0.7141, 0.5488], ["O", 0.9302, 0.8633, 0.5856], ["O", 0.5197, 0.6004, 0.6285], ["O", 0.9445, 0.3902, 0.8118], ["Ga", 0.2472, 0.4535, 0.5591], ["Ga", 0.6349, 0.0866, 0.5079], ["O", 0.2154, 0.6548, 0.8651], ["O", 0.8752, 0.5584, 0.7366], ["O", 0.1947, 0.0874, 0.9536], ["Al", 0.4633, 0.9892, 0.6563], ["Ga", 0.7099, 0.2063, 0.7696], ["Ga", 0.169, 0.1489, 0.5306], ["Ga", 0.8108, 0.7283, 0.9431], ["Ga", 0.179, 0.9848, 0.6099], ["Ga", 0.9217, 0.9101, 0.8717], ["O", 0.0582, 0.4723, 0.8974], ["O", 0.5506, 0.8067, 0.9323], ["O", 0.5989, 0.0723, 0.4553], ["O", 0.2166, 0.5886, 0.9562], ["Ga", 0.672, 0.5892, 0.652], ["O", 0.868, 0.8317, 0.4523], ["Ga", 0.1521, 0.8148, 0.8602], ["O", 0.083, 0.9401, 0.8895], ["Ga", 0.0779, 0.3439, 0.6979], ["Ga", 0.6623, 0.6576, 0.5237], ["O", 0.0338, 0.7608, 0.5183]]}, "structure_after_r2scan": {"lattice_angstrom": [[11.336, 0.0, 0.0], [0.0, 11.336, 0.0], [0.0, 0.0, 32.638]], "sites_fractional": [["Ga", 0.9549, 0.963, 0.446], ["Ga", 0.2717, 0.2727, 0.4344], ["Ga", 0.0018, 0.524, 0.4272], ["Ga", 0.2605, 0.7498, 0.4353], ["Ga", 0.4787, 0.9884, 0.4295], ["Ga", 0.7932, 0.2543, 0.4469], ["Ga", 0.4841, 0.4592, 0.4256], ["Ga", 0.7383, 0.7493, 0.4234], ["As", 0.1244, 0.3756, 0.3929], ["As", 0.3674, 0.1288, 0.3894], ["As", 0.1215, 0.8799, 0.3977], ["As", 0.3812, 0.6203, 0.3918], ["As", 0.6457, 0.3588, 0.3957], ["As", 0.8745, 0.1137, 0.3974], ["As", 0.6114, 0.875, 0.3864], ["As", 0.8675, 0.6254, 0.3831], ["Ga", 0.0003, 0.2433, 0.3505], ["Ga", 0.2416, 0.9993, 0.349], ["Ga", 0.0055, 0.7568, 0.3484], ["Ga", 0.2479, 0.498, 0.3479], ["Ga", 0.5027, 0.2478, 0.3486], ["Ga", 0.7489, 0.0003, 0.3483], ["Ga", 0.4975, 0.7435, 0.3452], ["Ga", 0.7444, 0.4924, 0.3462], ["As", 0.125, 0.125, 0.3039], ["As", 0.375, 0.375, 0.3039], ["As", 0.125, 0.625, 0.3039], ["As", 0.375, 0.875, 0.3039], ["As", 0.625, 0.125, 0.3039], ["As", 0.875, 0.375, 0.3039], ["As", 0.625, 0.625, 0.3039], ["As", 0.875, 0.875, 0.3039], ["Ga", 0.0, 0.0, 0.2605], ["Ga", 0.25, 0.25, 0.2605], ["Ga", 0.0, 0.5, 0.2605], ["Ga", 0.25, 0.75, 0.2605], ["Ga", 0.5, 0.0, 0.2605], ["Ga", 0.75, 0.25, 0.2605], ["Ga", 0.5, 0.5, 0.2605], ["Ga", 0.75, 0.75, 0.2605], ["As", 0.125, 0.375, 0.2171], ["As", 0.375, 0.125, 0.2171], ["As", 0.125, 0.875, 0.2171], ["As", 0.375, 0.625, 0.2171], ["As", 0.625, 0.375, 0.2171], ["As", 0.875, 0.125, 0.2171], ["As", 0.625, 0.875, 0.2171], ["As", 0.875, 0.625, 0.2171], ["Ga", 0.0, 0.25, 0.1737], ["Ga", 0.25, 0.0, 0.1737], ["Ga", 0.0, 0.75, 0.1737], ["Ga", 0.25, 0.5, 0.1737], ["Ga", 0.5, 0.25, 0.1737], ["Ga", 0.75, 0.0, 0.1737], ["Ga", 0.5, 0.75, 0.1737], ["Ga", 0.75, 0.5, 0.1737], ["As", 0.125, 0.125, 0.1303], ["As", 0.375, 0.375, 0.1303], ["As", 0.125, 0.625, 0.1303], ["As", 0.375, 0.875, 0.1303], ["As", 0.625, 0.125, 0.1303], ["As", 0.875, 0.375, 0.1303], ["As", 0.625, 0.625, 0.1303], ["As", 0.875, 0.875, 0.1303], ["Ga", 0.0019, 0.0011, 0.0864], ["Ga", 0.2437, 0.2516, 0.0851], ["Ga", 0.0034, 0.4968, 0.088], ["Ga", 0.2526, 0.7529, 0.084], ["Ga", 0.4964, 0.0029, 0.0855], ["Ga", 0.7487, 0.2498, 0.087], ["Ga", 0.4974, 0.507, 0.086], ["Ga", 0.7428, 0.7568, 0.0873], ["As", 0.1202, 0.3808, 0.0393], ["As", 0.3633, 0.1194, 0.0418], ["As", 0.1199, 0.8744, 0.0401], ["As", 0.3913, 0.6415, 0.0391], ["As", 0.6239, 0.3786, 0.0437], ["As", 0.8794, 0.1317, 0.0439], ["As", 0.6234, 0.8823, 0.0404], ["As", 0.8753, 0.627, 0.0506], ["Ga", 0.9659, 0.2803, 0.9966], ["Ga", 0.2467, 0.9885, 0.9939], ["Ga", 0.9737, 0.7566, 0.0024], ["Ga", 0.2593, 0.512, 0.0024], ["Ga", 0.4642, 0.2787, 0.0082], ["Ga", 0.7728, 0.9904, 0.0013], ["Ga", 0.5429, 0.741, 0.9889], ["Ga", 0.7524, 0.5128, 0.0056], ["O", 0.2891, 0.1936, 0.56], ["O", 0.1118, 0.974, 0.6642], ["O", 0.3244, 0.2556, 0.7592], ["Ga", 0.3862, 0.2771, 0.5153], ["O", 0.2579, 0.7348, 0.4945], ["Ga", 0.9795, 0.4051, 0.509], ["O", 0.1574, 0.2317, 0.6795], ["Ga", 0.9825, 0.916, 0.692], ["O", 0.3661, 0.0438, 0.7036], ["Al", 0.6547, 0.5886, 0.8182], ["Ga", 0.8853, 0.6932, 0.5872], ["O", 0.7195, 0.359, 0.7726], ["O", 0.953, 0.663, 0.9542], ["Al", 0.8537, 0.6973, 0.7166], ["O", 0.9084, 0.3617, 0.4595], ["Ga", 0.2252, 0.0941, 0.6804], ["O", 0.3897, 0.1859, 0.8559], ["O", 0.4355, 0.8313, 0.6339], ["O", 0.0677, 0.0556, 0.5726], ["O", 0.4017, 0.3595, 0.4589], ["O", 0.1756, 0.9839, 0.5081], ["O", 0.7176, 0.1011, 0.9634], ["O", 0.6255, 0.5095, 0.5479], ["Ga", 0.9988, 0.4313, 0.6075], ["O", 0.0416, 0.4736, 0.6651], ["O", 0.8626, 0.3534, 0.6222], ["O", 0.6736, 0.1769, 0.8913], ["O", 0.1825, 0.3755, 0.8295], ["O", 0.1694, 0.8466, 0.5791], ["Ga", 0.1974, 0.6325, 0.8076], ["Ga", 0.6717, 0.0703, 0.7024], ["O", 0.5872, 0.5664, 0.7689], ["O", 0.2463, 0.2233, 0.4869], ["Ga", 0.1921, 0.6983, 0.595], ["O", 0.446, 0.7437, 0.7908], ["Ga", 0.1981, 0.5294, 0.9061], ["Ga", 0.4016, 0.8929, 0.925], ["O", 0.6433, 0.9426, 0.5387], ["O", 0.4074, 0.0142, 0.7997], ["O", 0.7192, 0.7063, 0.6853], ["O", 0.3065, 0.5422, 0.7777], ["O", 0.0088, 0.9732, 0.7426], ["Ga", 0.3595, 0.8599, 0.8099], ["Ga", 0.0813, 0.6275, 0.6641], ["O", 0.9008, 0.3084, 0.7122], ["Ga", 0.5264, 0.8511, 0.577], ["O", 0.9659, 0.1863, 0.9491], ["O", 0.9355, 0.9981, 0.5044], ["O", 0.5031, 0.2615, 0.9525], ["O", 0.8013, 0.6118, 0.8125], ["O", 0.5988, 0.9689, 0.8557], ["O", 0.3581, 0.8996, 0.8678], ["Ga", 0.8219, 0.1867, 0.9199], ["Ga", 0.0795, 0.0941, 0.9171], ["O", 0.8616, 0.7869, 0.7607], ["Ga", 0.4721, 0.5522, 0.5703], ["Al", 0.4394, 0.6268, 0.7575], ["O", 0.8255, 0.9242, 0.6775], ["Ga", 0.8722, 0.9564, 0.77], ["Al", 0.398, 0.6892, 0.6566], ["Ga", 0.2653, 0.2744, 0.8656], ["O", 0.9024, 0.458, 0.5563], ["O", 0.774, 0.0699, 0.7456], ["O", 0.9535, 0.5693, 0.4811], ["Ga", 0.0454, 0.9094, 0.5394], ["O", 0.5257, 0.0737, 0.6152], ["O", 0.0995, 0.4092, 0.7475], ["O", 0.6846, 0.653, 0.9799], ["O", 0.7429, 0.1888, 0.8209], ["Ga", 0.2409, 0.3799, 0.7761], ["O", 0.3773, 0.8862, 0.4559], ["Ga", 0.0215, 0.342, 0.86], ["Al", 0.4424, 0.0415, 0.858], ["O", 0.0139, 0.2398, 0.5251], ["Ga", 0.922, 0.5073, 0.9315], ["Ga", 0.1209, 0.637, 0.4949], ["O", 0.6709, 0.8446, 0.61], ["O", 0.7789, 0.8239, 0.8989], ["O", 0.134, 0.4821, 0.5157], ["Ga", 0.406, 0.0927, 0.5751], ["Ga", 0.7769, 0.3477, 0.8354], ["O", 0.684, 0.4501, 0.6847], ["Ga", 0.7721, 0.9292, 0.574], ["O", 0.8659, 0.3182, 0.8848], ["O", 0.0408, 0.6074, 0.7898], ["O", 0.8692, 0.413, 0.9759], ["Al", 0.9711, 0.4736, 0.7705], ["O", 0.2344, 0.6805, 0.651], ["Ga", 0.888, 0.1389, 0.5318], ["Ga", 0.7513, 0.4334, 0.5801], ["O", 0.3664, 0.3968, 0.9862], ["O", 0.7771, 0.5838, 0.6126], ["O", 0.8632, 0.0569, 0.8883], ["Ga", 0.4094, 0.1213, 0.7552], ["Ga", 0.5803, 0.1325, 0.9337], ["O", 0.8222, 0.9573, 0.8231], ["Al", 0.7324, 0.0659, 0.8539], ["Ga", 0.8785, 0.711, 0.4919], ["Al", 0.698, 0.8509, 0.6633], ["O", 0.6582, 0.4547, 0.8488], ["O", 0.1137, 0.21, 0.8778], ["O", 0.5857, 0.9466, 0.6827], ["O", 0.6425, 0.3224, 0.5943], ["Al", 0.9175, 0.7021, 0.8039], ["O", 0.5299, 0.4991, 0.9262], ["O", 0.3046, 0.3988, 0.902], ["O", 0.9793, 0.7791, 0.8448], ["O", 0.205, 0.8022, 0.8083], ["O", 0.7029, 0.662, 0.4698], ["O", 0.7589, 0.1862, 0.4994], ["O", 0.3909, 0.4161, 0.5468], ["Al", 0.4283, 0.3931, 0.9359], ["O", 0.7936, 0.7111, 0.5405], ["O", 0.5656, 0.1547, 0.7396], ["O", 0.6029, 0.6692, 0.8617], ["O", 0.7824, 0.5721, 0.9131], ["O", 0.3055, 0.0419, 0.6284], ["O", 0.5024, 0.169, 0.5331], ["O", 0.1354, 0.626, 0.4385], ["O", 0.4622, 0.0402, 0.9155], ["Ga", 0.7056, 0.4845, 0.7398], ["O", 0.9845, 0.7367, 0.6887], ["Al", 0.64, 0.5402, 0.8947], ["O", 0.0346, 0.6336, 0.6053], ["Ga", 0.3081, 0.8889, 0.5076], ["O", 0.79, 0.0951, 0.5782], ["Ga", 0.6642, 0.1723, 0.6083], ["O", 0.8548, 0.8578, 0.9801], ["O", 0.1412, 0.3779, 0.5948], ["Ga", 0.6228, 0.8215, 0.8816], ["O", 0.7105, 0.182, 0.6638], ["O", 0.334, 0.8662, 0.9729], ["Ga", 0.7954, 0.3235, 0.6714], ["O", 0.2999, 0.5982, 0.5745], ["O", 0.431, 0.6542, 0.706], ["O", 0.401, 0.9371, 0.5527], ["O", 0.516, 0.7091, 0.5481], ["O", 0.9144, 0.8581, 0.5848], ["O", 0.5047, 0.5936, 0.6279], ["O", 0.9309, 0.3846, 0.8131], ["Ga", 0.2349, 0.4495, 0.5594], ["Ga", 0.6242, 0.0846, 0.5082], ["O", 0.1976, 0.6501, 0.8661], ["O", 0.8619, 0.5499, 0.7362], ["O", 0.1973, 0.0806, 0.9528], ["Al", 0.4445, 0.9811, 0.6558], ["Ga", 0.6986, 0.2014, 0.7686], ["Ga", 0.1563, 0.1448, 0.5298], ["Ga", 0.8004, 0.7253, 0.944], ["Ga", 0.1605, 0.9813, 0.6103], ["Ga", 0.9061, 0.9057, 0.8719], ["O", 0.0475, 0.4635, 0.8992], ["O", 0.5386, 0.8009, 0.9321], ["O", 0.5894, 0.0721, 0.4556], ["O", 0.2096, 0.5861, 0.9567], ["Ga", 0.6571, 0.5821, 0.6511], ["O", 0.8622, 0.8274, 0.4519], ["Ga", 0.1359, 0.8106, 0.8613], ["O", 0.0685, 0.9365, 0.8905], ["Ga", 0.0548, 0.3361, 0.6985], ["Ga", 0.6506, 0.6519, 0.5223], ["O", 0.0232, 0.7562, 0.518]]}, "definitions": "The barrier for holes is the channel's valence edge less the insulator's, and that for electrons is the insulator's conduction edge less the channel's. By our own rule, the glass's valence edge passes over one filled level for every 20 anions, which in oxides usually puts it 0.2 to 0.7 eV under the highest, and with nitrogen can put it further. Its conduction edge passes over up to as many empty levels that are spread over fewer than ten atoms.", "run_times": ["r²SCAN and HSE06 on the channel's crystal in our DFT code (8 atoms): 46 s on 16 vCPUs (Intel Xeon).", "melt, quench and vibrations of the glass with PET-MAD, 6 runs (125 atoms): 2,249 to 2,821 s each on 4 vCPUs (AMD EPYC).", "r²SCAN relaxation of the glass in our DFT code, 6 runs (125 atoms): 115 to 425 s each on 16 vCPUs (AMD EPYC, Intel Xeon).", "levels of the glass in our DFT code, once with HSE06 and twice with dielectric-dependent PBE0, 6 runs (125 atoms): 427 to 849 s each on 16 vCPUs (AMD EPYC, Intel Xeon).", "melt and quench of the insulator on the channel with PET-MAD, 10 runs (250 atoms): 1,284 to 1,690 s each on 16 vCPUs (AMD EPYC).", "r²SCAN relaxation of the stack in our DFT code, 10 runs (250 atoms): 217 to 850 s each on 16 vCPUs (AMD EPYC, Intel Xeon)."]}